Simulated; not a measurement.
{"formula": "La6CoRh2Pt", "space_group": "R3", "property": "plasma frequency and Fermi velocity", "method": {"name": "r²SCAN", "program": "The DFT code and BoltzTraP2 26.3.1", "known_error": "In our tests on 28 metals, its plasma frequencies missed the measured ones by 13% in the median and were mostly too high, most of all in the magnets Fe and FeSn, at 1.7 and 2.6 times the measured."}, "notes": ["BoltzTraP2 interpolated the bands from 980 irreducible k-points. The sums over the Fermi surface are at 300 K, without spin–orbit coupling. The plasma frequency is Drude's, unscreened. All electrons are taken to have one mean free path λ, which isn't calculated. Correlations that make electrons heavier are left out.", "The remaining notes are on the crystal's structure and ground state.", "r²SCAN puts the magnetic metals Cr, Fe and Co too low in energy beside many of their compounds, so one that has been made can seem unstable, most of all where that element is among its competing phases."], "values": {"plasma_frequency_eV": 2.34, "rms_fermi_velocity_1e5_m_per_s": 2.87, "resistivity_times_mean_free_path_1e-16_ohm_m2": 27.7, "lowest_plasma_frequency_eV": 2.29, "highest_plasma_frequency_eV": 2.44, "resistivity_times_mean_free_path_along_best_axis_1e-16_ohm_m2": 27.0, "resistivity_times_mean_free_path_along_worst_axis_1e-16_ohm_m2": 28.1}, "structure": {"cell": {"a": 7.163, "c": 19.775}, "sites": [["La", "9b", 0.0036, 0.6621, 0], ["La", "9b", 0.0158, 0.3419, 0.1626], ["Co", "3a", 0, 0, 0.4088], ["Rh", "3a", 0, 0, 0.2503], ["Rh", "3a", 0, 0, 0.7545], ["Pt", "3a", 0, 0, 0.9119]], "relaxed_in": "r²SCAN", "starting_structure": "a calculated one from the Alexandria database"}, "ground_state": {"method": "r²SCAN", "program": "dft", "energy_above_hull_meV_per_atom": 81, "magnetic_order": "none"}, "notes_on_the_results": {"notes": ["The plasma frequency is 2.29 eV in the ab plane and 2.44 along c, with a root mean square of 2.34. On their own k-mesh, these sums have 0.75 states per eV and atom at the Fermi level.", "The resistivity times λ is 28.1 × 10⁻¹⁶ Ω m² in the ab plane and 27.0 along c, with a harmonic mean of 27.7."]}, "run_times": {"this_property": ["r²SCAN single point with band energies, 7 runs (10 atoms, 196 k-points): from 19 s (bands at 56 k-points) to 1.8 min (bands at 980 k-points) on 16 vCPUs (AMD EPYC), summing to 7.0 min.", "BoltzTraP2, band interpolation and Boltzmann transport, 4 runs (10 atoms, 7 bands): from 2 s (56 irreducible k-points) to 6 s (980 irreducible k-points) on 4 vCPUs (AMD EPYC), summing to 14 s.", "Together these used 1.9 vCPU-hours."]}}